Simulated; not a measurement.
{"series": "Wet etching by water, with 3 further water molecules: Ge(SiH₃)–H, with H or OH on the centre", "what_changes": "the number of OH groups on the centre", "about": "These values are gathered from the members' own records, and the series may have further members that aren't given here. A pair of members is compared in the methods that have both. The methods disagree on it if two put it in opposite orders, each by more than any stated margin, and it's otherwise too close to tell if one is within that margin. Signs are counted likewise. A percentage is null where the mean size is within the margin. Agreement between methods doesn't show that they're right.", "quantities": [{"quantity": "the free-energy barrier at 25 °C, in kJ/mol, as the largest rise from the separate reactants, their complex or an intermediate", "methods_and_checks": ["Each cluster is a free molecule, whose name gives the bond that breaks after a dash, or as atoms 1 and 2 of its SMILES, and one step's rate isn't a film's etch rate. The functionals' values are def2-TZVPD single points by PySCF 2.15.1, in SMD water unless another continuum is named, on B3LYP-D4's structures, which a learned potential proposed, and with B3LYP-D4's vibrations. Any CCSD(T) is Psi4 1.11's DLPNO, with MP2's correction to the basis limit and ωB97M-V's solvation. The separate reactants are the cluster alone, and the etchant with its waters, each at 1 mol/L but for water, which is pure. Every method's barrier is along the path whose top is the lowest found by ωB97M-V, though it may start from a minimum beside that path, and every method's highest free energy is on that same path, which needn't be the lowest by the other methods. These calculations missed their check against measurements. ωB97M-V's barriers are 13 kJ/mol (17%) off on average for molecules in water, and order 49 of 53 clearly different pairs rightly, but its differences are about as far off as the measured ones are large. Against films' etch rates it's 27 kJ/mol (30%) off for Si, Ge and their compounds, and 44 (54%) too low for metals' oxides. It orders only 24 of 35 clear pairs of films rightly, and wrongly makes nitride faster than silica in dilute HF, and Ge slower than Si in H₂O₂."], "members": [{"member": "GeH₂(SiH₃)–H", "note": "Direct.", "ωB97M-V": 188.9, "PBE0-D3(BJ)": 177.4, "r²SCAN-D4": 168.0, "LC-ωPBE-D3(BJ)": 189.5, "CCSD(T)": 210.8, "ωB97M-V in C-PCM": 200.5}, {"member": "GeH(SiH₃)(OH)–H", "note": "Direct.", "ωB97M-V": 161.7, "PBE0-D3(BJ)": 148.3, "r²SCAN-D4": 134.6, "LC-ωPBE-D3(BJ)": 162.6, "CCSD(T)": 181.5, "ωB97M-V in C-PCM": 170.7}, {"member": "Ge(SiH₃)(OH)₂–H", "note": "Associative.", "ωB97M-V": 141.9, "PBE0-D3(BJ)": 127.4, "r²SCAN-D4": 110.6, "LC-ωPBE-D3(BJ)": 145.3, "ωB97M-V in C-PCM": 141.1}], "agreement": {"margin": 4.0, "all methods": {"on_each_member's_sign": {"agree": 3, "disagree": 0}, "on_each_pair's_order": {"agree": 3, "disagree": 0}}, "PBE0-D3(BJ) against ωB97M-V": {"on_each_member's_sign": {"agree": 3, "disagree": 0}, "on_each_pair's_order": {"agree": 3, "disagree": 0}, "mean_difference": -13.1, "mean_absolute_difference_as_percent_of_the_mean_size": 8.0, "mean_absolute_difference_in_changes_between_members_as_percent_of_their_mean_size": 6.4}, "r²SCAN-D4 against ωB97M-V": {"on_each_member's_sign": {"agree": 3, "disagree": 0}, "on_each_pair's_order": {"agree": 3, "disagree": 0}, "mean_difference": -26.4, "mean_absolute_difference_as_percent_of_the_mean_size": 16.1, "mean_absolute_difference_in_changes_between_members_as_percent_of_their_mean_size": 22.1}, "LC-ωPBE-D3(BJ) against ωB97M-V": {"on_each_member's_sign": {"agree": 3, "disagree": 0}, "on_each_pair's_order": {"agree": 3, "disagree": 0}, "mean_difference": 1.63, "mean_absolute_difference_as_percent_of_the_mean_size": 1.0, "mean_absolute_difference_in_changes_between_members_as_percent_of_their_mean_size": 6.0}, "ωB97M-V in C-PCM against ωB97M-V": {"on_each_member's_sign": {"agree": 3, "disagree": 0}, "on_each_pair's_order": {"agree": 3, "disagree": 0}, "mean_difference": 6.6, "mean_absolute_difference_as_percent_of_the_mean_size": 4.3, "mean_absolute_difference_in_changes_between_members_as_percent_of_their_mean_size": 26.4}, "CCSD(T) against ωB97M-V": {"on_each_member's_sign": {"agree": 2, "disagree": 0}, "on_each_pair's_order": {"agree": 1, "disagree": 0}, "mean_difference": 20.9, "mean_absolute_difference_as_percent_of_the_mean_size": 11.9, "mean_absolute_difference_in_changes_between_members_as_percent_of_their_mean_size": 7.7}}}, {"quantity": "the path's highest free energy above the separate reactants at 25 °C, in kJ/mol", "methods_and_checks": ["Each cluster is a free molecule, whose name gives the bond that breaks after a dash, or as atoms 1 and 2 of its SMILES, and one step's rate isn't a film's etch rate. The functionals' values are def2-TZVPD single points by PySCF 2.15.1, in SMD water unless another continuum is named, on B3LYP-D4's structures, which a learned potential proposed, and with B3LYP-D4's vibrations. Any CCSD(T) is Psi4 1.11's DLPNO, with MP2's correction to the basis limit and ωB97M-V's solvation. The separate reactants are the cluster alone, and the etchant with its waters, each at 1 mol/L but for water, which is pure. Every method's barrier is along the path whose top is the lowest found by ωB97M-V, though it may start from a minimum beside that path, and every method's highest free energy is on that same path, which needn't be the lowest by the other methods. These calculations missed their check against measurements. ωB97M-V's barriers are 13 kJ/mol (17%) off on average for molecules in water, and order 49 of 53 clearly different pairs rightly, but its differences are about as far off as the measured ones are large. Against films' etch rates it's 27 kJ/mol (30%) off for Si, Ge and their compounds, and 44 (54%) too low for metals' oxides. It orders only 24 of 35 clear pairs of films rightly, and wrongly makes nitride faster than silica in dilute HF, and Ge slower than Si in H₂O₂."], "members": [{"member": "GeH₂(SiH₃)–H", "ωB97M-V": 188.9, "PBE0-D3(BJ)": 177.4, "r²SCAN-D4": 168.0, "LC-ωPBE-D3(BJ)": 189.5, "CCSD(T)": 210.8, "ωB97M-V in C-PCM": 200.5}, {"member": "GeH(SiH₃)(OH)–H", "ωB97M-V": 161.7, "PBE0-D3(BJ)": 148.3, "r²SCAN-D4": 134.6, "LC-ωPBE-D3(BJ)": 162.6, "CCSD(T)": 181.5, "ωB97M-V in C-PCM": 170.7}, {"member": "Ge(SiH₃)(OH)₂–H", "ωB97M-V": 141.9, "PBE0-D3(BJ)": 127.4, "r²SCAN-D4": 110.6, "LC-ωPBE-D3(BJ)": 145.3, "ωB97M-V in C-PCM": 141.1}], "agreement": {"margin": 4.0, "all methods": {"on_each_member's_sign": {"agree": 3, "disagree": 0}, "on_each_pair's_order": {"agree": 3, "disagree": 0}}, "PBE0-D3(BJ) against ωB97M-V": {"on_each_member's_sign": {"agree": 3, "disagree": 0}, "on_each_pair's_order": {"agree": 3, "disagree": 0}, "mean_difference": -13.1, "mean_absolute_difference_as_percent_of_the_mean_size": 8.0, "mean_absolute_difference_in_changes_between_members_as_percent_of_their_mean_size": 6.4}, "r²SCAN-D4 against ωB97M-V": {"on_each_member's_sign": {"agree": 3, "disagree": 0}, "on_each_pair's_order": {"agree": 3, "disagree": 0}, "mean_difference": -26.4, "mean_absolute_difference_as_percent_of_the_mean_size": 16.1, "mean_absolute_difference_in_changes_between_members_as_percent_of_their_mean_size": 22.1}, "LC-ωPBE-D3(BJ) against ωB97M-V": {"on_each_member's_sign": {"agree": 3, "disagree": 0}, "on_each_pair's_order": {"agree": 3, "disagree": 0}, "mean_difference": 1.63, "mean_absolute_difference_as_percent_of_the_mean_size": 1.0, "mean_absolute_difference_in_changes_between_members_as_percent_of_their_mean_size": 6.0}, "ωB97M-V in C-PCM against ωB97M-V": {"on_each_member's_sign": {"agree": 3, "disagree": 0}, "on_each_pair's_order": {"agree": 3, "disagree": 0}, "mean_difference": 6.6, "mean_absolute_difference_as_percent_of_the_mean_size": 4.3, "mean_absolute_difference_in_changes_between_members_as_percent_of_their_mean_size": 26.4}, "CCSD(T) against ωB97M-V": {"on_each_member's_sign": {"agree": 2, "disagree": 0}, "on_each_pair's_order": {"agree": 1, "disagree": 0}, "mean_difference": 20.9, "mean_absolute_difference_as_percent_of_the_mean_size": 11.9, "mean_absolute_difference_in_changes_between_members_as_percent_of_their_mean_size": 7.7}}}, {"quantity": "the free energy of the whole reaction with the neutral reagent, between separate molecules with no explicit water at 25 °C, in kJ/mol", "methods_and_checks": ["Each cluster is a free molecule, whose name gives the bond that breaks after a dash, or as atoms 1 and 2 of its SMILES, and one step's rate isn't a film's etch rate. The functionals' values are def2-TZVPD single points by PySCF 2.15.1, in SMD water unless another continuum is named, on B3LYP-D4's structures, which a learned potential proposed, and with B3LYP-D4's vibrations. Any CCSD(T) is Psi4 1.11's DLPNO, with MP2's correction to the basis limit and ωB97M-V's solvation. The separate reactants are the cluster alone, and the etchant with its waters, each at 1 mol/L but for water, which is pure.", "Against eight measured equilibria, ωB97M-V's net reactions are 28 kJ/mol (109%) too favourable for the four in which HF replaces a borate's OH, and 6 (47%) off on average for the rest."], "members": [{"member": "GeH₂(SiH₃)–H", "ωB97M-V": 6.1, "PBE0-D3(BJ)": 12.2, "r²SCAN-D4": 2.9, "LC-ωPBE-D3(BJ)": 10.1, "CCSD(T)": 9.8, "ωB97M-V in C-PCM": 3.0}, {"member": "GeH(SiH₃)(OH)–H", "ωB97M-V": -17.8, "PBE0-D3(BJ)": -11.5, "r²SCAN-D4": -22.9, "LC-ωPBE-D3(BJ)": -13.7, "CCSD(T)": -15.1, "ωB97M-V in C-PCM": -22.2}, {"member": "Ge(SiH₃)(OH)₂–H", "ωB97M-V": -24.1, "PBE0-D3(BJ)": -19.6, "r²SCAN-D4": -32.7, "LC-ωPBE-D3(BJ)": -20.0, "CCSD(T)": -22.8, "ωB97M-V in C-PCM": -29.4}], "agreement": {"margin": 4.0, "all methods": {"on_each_member's_sign": {"agree": 2, "disagree": 0, "too_close_to_tell": 1}, "on_each_pair's_order": {"agree": 3, "disagree": 0}}, "PBE0-D3(BJ) against ωB97M-V": {"on_each_member's_sign": {"agree": 3, "disagree": 0}, "on_each_pair's_order": {"agree": 3, "disagree": 0}, "mean_difference": 5.63, "mean_absolute_difference_as_percent_of_the_mean_size": 35.2, "mean_absolute_difference_in_changes_between_members_as_percent_of_their_mean_size": 6.0}, "r²SCAN-D4 against ωB97M-V": {"on_each_member's_sign": {"agree": 2, "disagree": 0, "too_close_to_tell": 1}, "on_each_pair's_order": {"agree": 3, "disagree": 0}, "mean_difference": -5.63, "mean_absolute_difference_as_percent_of_the_mean_size": 35.2, "mean_absolute_difference_in_changes_between_members_as_percent_of_their_mean_size": 17.9}, "LC-ωPBE-D3(BJ) against ωB97M-V": {"on_each_member's_sign": {"agree": 3, "disagree": 0}, "on_each_pair's_order": {"agree": 3, "disagree": 0}, "mean_difference": 4.07, "mean_absolute_difference_as_percent_of_the_mean_size": 25.4, "mean_absolute_difference_in_changes_between_members_as_percent_of_their_mean_size": 0.3}, "CCSD(T) against ωB97M-V": {"on_each_member's_sign": {"agree": 3, "disagree": 0}, "on_each_pair's_order": {"agree": 3, "disagree": 0}, "mean_difference": 2.57, "mean_absolute_difference_as_percent_of_the_mean_size": 16.0, "mean_absolute_difference_in_changes_between_members_as_percent_of_their_mean_size": 7.9}, "ωB97M-V in C-PCM against ωB97M-V": {"on_each_member's_sign": {"agree": 2, "disagree": 0, "too_close_to_tell": 1}, "on_each_pair's_order": {"agree": 3, "disagree": 0}, "mean_difference": -4.27, "mean_absolute_difference_as_percent_of_the_mean_size": 26.7, "mean_absolute_difference_in_changes_between_members_as_percent_of_their_mean_size": 7.3}}}]}